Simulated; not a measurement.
{"formula": "Y2TiZnAs2O2", "space_group": "P-4m2", "property": "magnetic moments under pressure", "method": {"name": "r²SCAN, from cells of slightly less and more volume with the shape and atoms relaxed, at 0 K", "program": "dft", "known_error": "In our tests of r²SCAN on three strongly magnetic metals, the net moment's fall with pressure was within 12% of the measured one in two of them, but three times too small in YFe₂, and in 29 crystals whose d ln m/d ln V was 1 or more, another meta-GGA found no magnetic order in half, and typically differed by a factor of two in the rest."}, "caution": "The crystal's structure or ground state is in some doubt; see the notes after the results.", "values": {"log_moment_slope_with_log_volume": 9.74, "hydrostatic_bulk_modulus_GPa": 85.8}, "structure": {"cell": {"a": 3.943, "c": 8.87}, "sites": [["Y", "2g", 0, 0.5, 0.3786], ["Ti", "1a", 0, 0, 0], ["Zn", "1b", 0.5, 0.5, 0], ["As", "2g", 0, 0.5, 0.8185], ["O", "1c", 0.5, 0.5, 0.5], ["O", "1d", 0, 0, 0.5]], "relaxed_in": "r²SCAN", "starting_structure": "a calculated one from the Open Quantum Materials Database"}, "ground_state": {"method": "r²SCAN", "program": "dft", "energy_above_hull_meV_per_atom": 108, "magnetic_order": "antiferromagnetic"}, "notes_on_the_results": {"notes": ["With 2% less and more volume (steps of 0.02 in ln V), and the shape and atoms relaxed, in the same magnetic order, the pressure changes by +1.79 and −1.65 GPa, which is a bulk modulus of 85.8 GPa. Each 1% of volume changes a by 0.25% and c by 0.51%.", "The integral of the spin density's size, which is 0.08 μB per atom, changes by −23.33% when squeezed and by +15.62% when stretched, so d ln m/d ln V is 9.74.", "The remaining notes are on the crystal's structure and ground state.", "Only some starts reach its moments, and DFT often gives such a metal moments that the real one lacks, so this one's may not be real."]}, "run_times": {"this_property": ["r²SCAN relaxation in a fixed cell, 10 runs (16 atoms, 350 k-points, spin-polarised): from 47 s to 3.6 min (both of those: 3 steps) on 16 vCPUs, summing to 19 min."]}}